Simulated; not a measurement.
{"formula": "Ce6Ru2Hg", "space_group": "C2/m", "property": "plasma frequency and Fermi velocity", "method": {"name": "r²SCAN", "program": "The DFT code and BoltzTraP2 26.3.1", "known_error": "In our tests on 28 metals, its plasma frequencies missed the measured ones by 13% in the median and were mostly too high, most of all in the magnets Fe and FeSn, at 1.7 and 2.6 times the measured."}, "notes": ["BoltzTraP2 interpolated the bands from 2732 irreducible k-points. The sums over the Fermi surface are at 300 K, without spin–orbit coupling. The plasma frequency is Drude's, unscreened. All electrons are taken to have one mean free path λ, which isn't calculated. Correlations that make electrons heavier are left out.", "These are the figures of the magnetic order that is given, and can change much with that order.", "Where Ce's 4f states lie at the Fermi level, their correlation can make the real velocity and plasma frequency far lower.", "The remaining notes are on the crystal's structure and ground state.", "r²SCAN leaves the 4f electron of trivalent Ce at the Fermi level, which can make an insulator a metal. A partly filled 4f shell has several states in r²SCAN, and a calculation can end in one that is up to 0.1 eV per atom above the lowest.", "r²SCAN can give a metal moments that are too large, or that the real one lacks, and can choose the wrong order."], "caution": "The crystal's structure or ground state is in some doubt; see the notes after the results.", "values": {"plasma_frequency_eV": 1.3, "rms_fermi_velocity_1e5_m_per_s": 1.03, "resistivity_times_mean_free_path_1e-16_ohm_m2": 33.6, "lowest_plasma_frequency_eV": 1.24, "highest_plasma_frequency_eV": 1.37, "resistivity_times_mean_free_path_along_best_axis_1e-16_ohm_m2": 29.6, "resistivity_times_mean_free_path_along_worst_axis_1e-16_ohm_m2": 36.5}, "structure": {"cell": {"a": 10.422, "b": 4.961, "c": 8.693, "beta": 96.5}, "sites": [["Ce", "4i", 0.0543, 0, 0.3667], ["Ce", "4i", 0.2994, 0, 0.8877], ["Ce", "4i", 0.3995, 0, 0.3248], ["Ru", "4i", 0.2673, 0, 0.6253], ["Hg", "2a", 0, 0, 0]], "relaxed_in": "r²SCAN", "starting_structure": "a calculated one from the Alexandria database"}, "ground_state": {"method": "r²SCAN", "program": "dft", "energy_above_hull_meV_per_atom": 0, "magnetic_order": "antiferromagnetic", "kind_of_order_is_decided_in_this_method": false}, "notes_on_the_results": {"notes": ["The plasma frequency is 1.37 eV at 3° from the normal to the ab plane, 1.27 along b and 1.24 at 3° from a, with a root mean square of 1.30. On their own k-mesh, these sums have 1.49 states per eV and atom at the Fermi level.", "The resistivity times λ is 29.6 × 10⁻¹⁶ Ω m² at 2° from the normal to the ab plane, 35.6 along b and 36.5 at 2° from a, with a harmonic mean of 33.6.", "The remaining notes are on the crystal's structure and ground state.", "The magnetic order is undecided, since the lowest states are too close to rank with confidence."]}, "run_times": {"this_property": ["r²SCAN single point with band energies, 18 runs (18 atoms, 240 k-points, spin-polarised): from 2.2 min (bands at 339 k-points) to 7.1 min (bands at 320 k-points) on 16 vCPUs (Intel Xeon), summing to 68 min.", "BoltzTraP2, band interpolation and Boltzmann transport, 5 runs (18 atoms, 48 bands): from 5 s (144 irreducible k-points) to 57 s (2,732 irreducible k-points) on 4 vCPUs (AMD EPYC), summing to 93 s.", "Together these used 18 vCPU-hours."]}}